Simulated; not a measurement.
{"series": "Core levels after a step on several surfaces: first SiHCl₃ binds at X–H and loses Cl as HCl; and in this step the grafted group loses Cl as HCl to another X–H", "what_changes": "the surface", "about": "These values are gathered from the members' own records, and the series may have further members that aren't given here. A pair of members is compared in the methods that have both. The methods disagree on it if two put it in opposite orders, each by more than any stated margin, and it's otherwise too close to tell if one is within that margin. Signs are counted likewise. A percentage is null where the mean size is within the margin. Agreement between methods doesn't show that they're right.", "quantities": [{"quantity": "Si 2p3/2 binding energy from the clean face's vacuum level, in eV", "methods_and_checks": ["Plane-wave PAW DFT in VASP 6.6.1, as the difference of total energies with and without a core hole, corrected on a surface for the hole's periodic images. Each functional takes the same structure, which r²SCAN+rVV10 in our DFT code relaxed, mostly from a learned potential's proposal. Each element's binding energies are tied to one measured line, so the functionals' agreement on their size shows little, and it's their changes between members that test them. The runs have a frozen core, and on our test molecules r²SCAN's 2p shifts of Al, Si, P and S were on average 6 to 7% larger than all-electron PySCF's, by up to 0.6 eV, and some metals' were off by as large a share or more. A small shift whose initial- and final-state parts nearly cancel can be off by a larger one. A member with unlike atoms of an element gives the sort that its note names. Unless the quantity names an element, that atom can be of another element from one member to the next, as the one that binds comes first. Outside metals each face has its own zero, its vacuum level, so a change of binding energy between faces includes that of their potentials, and spectra wouldn't show it as it stands. Members can differ in their site and coverage, and their own records have the known errors."], "members": [{"member": "amorphous InGaZnO₄ with 6.9 OH per nm²", "note": "2p3/2 of Si in ClHSi, bonded to H and Cl, and to 2 O of the surface; its sort is unchecked against measurements", "r²SCAN": 106.86, "HSE06": 106.96, "PBEsol": 106.66}, {"member": "amorphous SiO₂ with 4.1 OH per nm²", "note": "2p3/2 of Si in ClHSi, bonded to H and Cl, and to 2 O of the surface; its sort is unchecked against measurements", "r²SCAN": 108.73, "HSE06": 108.79, "PBEsol": 108.52}, {"member": "hydroxylated α-Al₂O₃(0001), with 15.3 bridging OH per nm²", "note": "2p3/2 of Si in ClHSi, bonded to H and Cl, and to 2 O of the surface; its sort is unchecked against measurements", "r²SCAN": 106.19, "HSE06": 106.24, "PBEsol": 106.02}, {"member": "β-Si₃N₄(0001) with 6.0 NH₂ and 6.0 NH per nm²", "note": "2p3/2 of Si in ClHSi, bonded to H and Cl, and to 2 N of the surface; its sort is unchecked against measurements", "r²SCAN": 105.46, "HSE06": 105.51, "PBEsol": 105.32}], "agreement": {"margin": 0.1, "all methods": {"on_each_member's_sign": {"agree": 4, "disagree": 0}, "on_each_pair's_order": {"agree": 6, "disagree": 0}}, "HSE06 against r²SCAN": {"on_each_member's_sign": {"agree": 4, "disagree": 0}, "on_each_pair's_order": {"agree": 6, "disagree": 0}, "mean_difference": 0.065, "mean_absolute_difference_as_percent_of_the_mean_size": 0.1, "mean_absolute_difference_in_changes_between_members_as_percent_of_their_mean_size": 1.5}, "PBEsol against r²SCAN": {"on_each_member's_sign": {"agree": 4, "disagree": 0}, "on_each_pair's_order": {"agree": 6, "disagree": 0}, "mean_difference": -0.18, "mean_absolute_difference_as_percent_of_the_mean_size": 0.2, "mean_absolute_difference_in_changes_between_members_as_percent_of_their_mean_size": 2.3}}}, {"quantity": "Cl 2p3/2 binding energy from the clean face's vacuum level, in eV", "methods_and_checks": ["Plane-wave PAW DFT in VASP 6.6.1, as the difference of total energies with and without a core hole, corrected on a surface for the hole's periodic images. Each functional takes the same structure, which r²SCAN+rVV10 in our DFT code relaxed, mostly from a learned potential's proposal. Each element's binding energies are tied to one measured line, so the functionals' agreement on their size shows little, and it's their changes between members that test them. The runs have a frozen core, and on our test molecules r²SCAN's 2p shifts of Al, Si, P and S were on average 6 to 7% larger than all-electron PySCF's, by up to 0.6 eV, and some metals' were off by as large a share or more. A small shift whose initial- and final-state parts nearly cancel can be off by a larger one. A member with unlike atoms of an element gives the sort that its note names. Unless the quantity names an element, that atom can be of another element from one member to the next, as the one that binds comes first. Outside metals each face has its own zero, its vacuum level, so a change of binding energy between faces includes that of their potentials, and spectra wouldn't show it as it stands. Members can differ in their site and coverage, and their own records have the known errors."], "members": [{"member": "amorphous InGaZnO₄ with 6.9 OH per nm²", "note": "2p3/2 of Cl in ClHSi, bonded to Si; its sort is unchecked against measurements", "r²SCAN": 204.52, "HSE06": 204.54, "PBEsol": 204.43}, {"member": "amorphous SiO₂ with 4.1 OH per nm²", "note": "2p3/2 of Cl in ClHSi, bonded to Si; its sort is unchecked against measurements", "r²SCAN": 205.98, "HSE06": 205.97, "PBEsol": 205.92}, {"member": "hydroxylated α-Al₂O₃(0001), with 15.3 bridging OH per nm²", "note": "2p3/2 of Cl in ClHSi, bonded to Si; its sort is unchecked against measurements", "r²SCAN": 203.06, "HSE06": 203.03, "PBEsol": 203.09}, {"member": "β-Si₃N₄(0001) with 6.0 NH₂ and 6.0 NH per nm²", "note": "2p3/2 of Cl in ClHSi, bonded to Si; its sort is unchecked against measurements", "r²SCAN": 203.47, "HSE06": 203.44, "PBEsol": 203.44}], "agreement": {"margin": 0.1, "all methods": {"on_each_member's_sign": {"agree": 4, "disagree": 0}, "on_each_pair's_order": {"agree": 6, "disagree": 0}}, "HSE06 against r²SCAN": {"on_each_member's_sign": {"agree": 4, "disagree": 0}, "on_each_pair's_order": {"agree": 6, "disagree": 0}, "mean_difference": -0.0125, "mean_absolute_difference_as_percent_of_the_mean_size": 0.0, "mean_absolute_difference_in_changes_between_members_as_percent_of_their_mean_size": 1.7}, "PBEsol against r²SCAN": {"on_each_member's_sign": {"agree": 4, "disagree": 0}, "on_each_pair's_order": {"agree": 6, "disagree": 0}, "mean_difference": -0.0375, "mean_absolute_difference_as_percent_of_the_mean_size": 0.0, "mean_absolute_difference_in_changes_between_members_as_percent_of_their_mean_size": 4.0}}}, {"quantity": "shift from the substrate's own line, of a surface atom that the species has changed, in eV", "methods_and_checks": ["Plane-wave PAW DFT in VASP 6.6.1, as the difference of total energies with and without a core hole, corrected on a surface for the hole's periodic images. Each functional takes the same structure, which r²SCAN+rVV10 in our DFT code relaxed, mostly from a learned potential's proposal. Each element's binding energies are tied to one measured line, so the functionals' agreement on their size shows little, and it's their changes between members that test them. The runs have a frozen core, and on our test molecules r²SCAN's 2p shifts of Al, Si, P and S were on average 6 to 7% larger than all-electron PySCF's, by up to 0.6 eV, and some metals' were off by as large a share or more. A small shift whose initial- and final-state parts nearly cancel can be off by a larger one. A member with unlike atoms of an element gives the sort that its note names. Unless the quantity names an element, that atom can be of another element from one member to the next, as the one that binds comes first. Outside metals each face has its own zero, its vacuum level, so a change of binding energy between faces includes that of their potentials, and spectra wouldn't show it as it stands. Members can differ in their site and coverage, and their own records have the known errors."], "members": [{"member": "amorphous InGaZnO₄ with 6.9 OH per nm²", "note": "1s of surface O bonded to Ga, and to Si of the species; its sort is unchecked against measurements", "r²SCAN": 1.44, "HSE06": 1.47, "PBEsol": 1.35}, {"member": "amorphous SiO₂ with 4.1 OH per nm²", "note": "1s of surface O bonded to Si, and to Si of the species; its sort is unchecked against measurements", "r²SCAN": 0.19, "HSE06": 0.21, "PBEsol": 0.21}, {"member": "hydroxylated α-Al₂O₃(0001), with 15.3 bridging OH per nm²", "note": "1s of surface O bonded to 2 Al, and to Si of the species; its sort is unchecked against measurements", "r²SCAN": 0.9, "HSE06": 0.89, "PBEsol": 0.84}, {"member": "β-Si₃N₄(0001) with 6.0 NH₂ and 6.0 NH per nm²", "note": "1s of surface N bonded to H and Si, and to Si of the species; its sort is unchecked against measurements", "r²SCAN": 0.88, "HSE06": 0.86, "PBEsol": 0.8}], "agreement": {"margin": 0.1, "all methods": {"on_each_member's_sign": {"agree": 4, "disagree": 0}, "on_each_pair's_order": {"agree": 5, "disagree": 0, "too_close_to_tell": 1}}, "HSE06 against r²SCAN": {"on_each_member's_sign": {"agree": 4, "disagree": 0}, "on_each_pair's_order": {"agree": 5, "disagree": 0, "too_close_to_tell": 1}, "mean_difference": 0.005, "mean_absolute_difference_as_percent_of_the_mean_size": 2.3, "mean_absolute_difference_in_changes_between_members_as_percent_of_their_mean_size": 4.8}, "PBEsol against r²SCAN": {"on_each_member's_sign": {"agree": 4, "disagree": 0}, "on_each_pair's_order": {"agree": 5, "disagree": 0, "too_close_to_tell": 1}, "mean_difference": -0.0525, "mean_absolute_difference_as_percent_of_the_mean_size": 7.3, "mean_absolute_difference_in_changes_between_members_as_percent_of_their_mean_size": 9.3}}}]}